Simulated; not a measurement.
{"formula": "Ba2RuZnN", "space_group": "P4/mmm", "property": "Mössbauer parameters", "of": {"nucleus": "99Ru"}, "method": {"name": "r²SCAN+rVV10", "program": "dft", "known_error": "In our tests its isomer shifts missed 11 measured ones by 0.06 mm/s on average, of a range of 1.9."}, "notes": ["The parameters are for atoms at rest. Velocities are for the γ ray of 89.4 keV. The coupling is eQVzz, for the excited level's tabulated quadrupole moment Q of +231 mb (Stone, IAEA, INDC(NDS)-0833, 2021).", "The isomer shift is against Ru metal, from the density at the nucleus by a straight line that is fitted to the measured shifts of 11 sites. Four of those are complex ions, which we calculated in salts of our own choice. We haven't compared this nucleus's calculated couplings with measured ones."], "structure": {"cell": {"a": 5.712, "c": 3.799}, "sites": [["Ba", "2e", 0, 0.5, 0.5], ["Ru", "1a", 0, 0, 0], ["Zn", "1c", 0.5, 0.5, 0], ["N", "1b", 0, 0, 0.5]], "relaxed_in": "r²SCAN+rVV10", "starting_structure": "a calculated one from the Alexandria database"}, "values": {"sites": {"Ru": {"isomer_shift_mm_per_s": 0.02, "quadrupole_coupling_mm_per_s": -1.71, "Vzz_1e21_V_per_m2": -22.1, "asymmetry": 0, "Vzz_axis": "along c (towards a neighbouring N)"}}}, "ground_state": {"method": "r²SCAN+rVV10", "program": "dft", "energy_above_hull_meV_per_atom": 91, "magnetic_order": "none"}, "notes_on_the_results": {"notes": ["By Löwdin's projections, Ru's d orbitals hold 7.14 electrons, and dxy + dx²−y² − (dxz + dyz)/2 − dz² is +0.94, with z along the axis of Vzz. These counts move charge from anions to cations, so they compare only between sites with like neighbours, and to about 0.03 electron. A positive imbalance makes Vzz more positive, but uneven p orbitals, which aren't counted, often outweigh it."]}, "run_times": {"this_property": ["r²SCAN+rVV10 single point with electric field gradients (5 atoms, 3,000 k-points): 10 s on 16 vCPUs (AMD EPYC).", "r²SCAN+rVV10 single point with electric field gradients (5 atoms, 1,536 k-points): 19 s on 4 vCPUs (AMD EPYC).", "r²SCAN+rVV10 single point (5 atoms, 648 k-points): 17 s on 4 vCPUs (AMD EPYC).", "Together these used 5.1 vCPU-minutes."]}}